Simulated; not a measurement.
{"material": "amorphous Al₉₅Hf₅ oxide", "nominal_atomic_percent": {"Al": 37.62, "Hf": 1.98, "O": 60.4}, "how_its_cells_were_made": "The learned potential PET-MAD-S 1.6 cooled 6 melts of about 101 atoms (starting temperature 3000 to 3400 K) at 66 to 76 K/ps, with its pressure corrected to DFT's, to 45% of their starting temperature, and then to 300 K in a few ps. VASP, in r²SCAN+rVV10 without spin, then relaxed each glass's atoms and volume at 0 K. Springs kept the hot anions from pairing. So fast a quench leaves more disorder than a real glass has, and the composition may really crystallise or unmix.", "cell": "Number 1 of 6. One cell's values scatter about the glass's.", "atoms_in_the_cell": {"Al": 38, "Hf": 2, "O": 61}, "structure": {"method": "A learned potential's quench, last relaxed in r²SCAN+rVV10 by our DFT code.", "cubic_cell_side_angstrom": 10.286, "positions_angstrom": {"Al": [[1.63, 5.53, 3.06], [3.71, 6.04, 9.49], [0.06, 7.13, 6.41], [9.35, 4.6, 7.78], [5.5, 8.51, 8.87], [1.54, 1.67, 7.2], [8.28, 8.63, 4.85], [3.59, 7.08, 6.67], [3.05, 0.45, 2.59], [6.94, 3.7, 2.81], [9.41, 0.16, 2.53], [2.11, 3.34, 10.1], [1.05, 2.52, 3.8], [5.11, 4.89, 5.02], [1.15, 8.17, 8.64], [3.99, 6.52, 2.36], [8.02, 5.41, 0.31], [7.15, 6.61, 6.87], [6.34, 0.02, 6.1], [4.37, 8.93, 0.99], [9.38, 7.23, 2.36], [3.47, 10.06, 5.49], [6.36, 0.81, 2.0], [1.08, 9.11, 0.78], [9.62, 2.99, 1.32], [8.4, 8.95, 8.08], [6.99, 8.24, 1.77], [0.07, 0.85, 9.47], [4.03, 3.44, 7.48], [1.77, 4.61, 5.97], [7.72, 1.48, 9.55], [3.83, 3.4, 2.4], [4.04, 0.41, 8.34], [5.72, 2.38, 4.77], [7.17, 3.33, 6.93], [5.37, 7.68, 4.46], [0.69, 5.63, 0.26], [1.5, 8.46, 3.69]], "Hf": [[5.48, 3.34, 10.05], [9.21, 1.22, 5.96]], "O": [[6.49, 5.06, 10.01], [0.18, 8.67, 2.4], [6.49, 1.62, 0.48], [8.12, 9.81, 6.55], [5.4, 3.57, 6.39], [4.34, 3.38, 4.14], [5.5, 9.91, 7.62], [7.1, 1.72, 5.9], [5.26, 8.11, 2.58], [8.28, 4.15, 1.68], [8.52, 10.24, 9.24], [3.93, 7.01, 0.66], [1.9, 7.49, 7.21], [3.31, 5.47, 5.94], [0.34, 5.35, 6.77], [9.48, 5.19, 9.52], [6.51, 8.96, 4.93], [2.48, 7.09, 3.23], [7.72, 9.94, 2.01], [4.32, 7.22, 8.29], [6.78, 4.14, 4.5], [4.88, 0.79, 5.21], [0.82, 3.81, 0.95], [0.24, 5.95, 2.07], [4.7, 0.3, 2.04], [8.02, 7.69, 3.33], [9.85, 7.99, 7.93], [6.7, 1.96, 3.25], [2.81, 0.38, 7.01], [0.82, 1.81, 5.38], [8.23, 7.04, 1.0], [5.67, 6.49, 5.95], [9.85, 2.07, 2.86], [4.98, 6.06, 3.71], [7.04, 7.81, 8.18], [4.36, 4.58, 8.75], [2.37, 9.97, 4.09], [9.21, 2.23, 10.09], [9.2, 10.15, 4.3], [3.95, 8.35, 5.46], [4.32, 2.08, 8.54], [1.24, 4.28, 4.27], [2.13, 5.14, 9.61], [2.4, 3.22, 6.85], [9.04, 3.06, 6.92], [0.98, 7.42, 10.27], [1.43, 2.12, 9.02], [6.91, 2.64, 8.54], [0.45, 7.72, 4.83], [4.03, 9.51, 9.59], [3.58, 2.9, 0.63], [2.62, 9.33, 1.6], [5.5, 3.83, 1.81], [8.53, 7.21, 5.94], [1.24, 9.72, 9.37], [6.07, 8.65, 0.29], [0.01, 0.77, 7.54], [7.68, 5.04, 7.37], [3.03, 4.96, 2.21], [0.12, 0.35, 1.02], [2.48, 2.08, 2.84]]}}, "density": {"method": "The volume that VASP's r²SCAN+rVV10 gave after the learned potential's quench.", "known_error": "It was 4% from the measured density (root mean square) in 45 oxide glasses and dense films.", "g_per_cm3": 3.6}, "thermal_conductivity": {"method": "Calculated by the harmonic theory of Allen and Feldman, in r²SCAN+rVV10 without spin, by our plane-wave PAW DFT code. That relaxed the cell's atoms again at its volume, to 0.003 eV/Å, and found its force constants by perturbation theory, at 500 eV and Γ. They were interpolated to 4×4×4 wavevectors, with the long-ranged forces of the Born charges. A mode's diffusivity sums its couplings to the others by the heat flux, and we gave that sum's delta function a Gaussian's standard deviation of 1.5 meV, which is four spacings of the lower half of the modes. The modes have Bose–Einstein statistics, and the structure is frozen at every temperature. Anharmonicity, the long free paths of sound waves, any electrons' heat and a film's interfaces are left out.", "known_error": "It usually reads low, and it failed its check on films. For about 55 bulk oxide glasses at room temperature, it gave a median 0.8 of the measured value, and 0.65 to 1.1 for eight in ten. About a quarter of those were measured as diffusivities, which we multiplied by our own heat capacities. For 19 oxide and nitride films the median was 0.8 too, but that range was 0.5 to 1.6, and it predicted the changes between one laboratory's films no better than assuming none. In–Zn and In–Ga–Zn oxides read 0.45 to 0.75, and no oxide of Hf or Zr could be checked. Other temperatures are nearly unchecked, and the cold values can be much lower still, as Si₃N₄'s was at 100 K.", "cautions": ["Some of these results are doubtful; see the notes after them."], "at_300_k_w_per_m_k": 1.45, "along_x_y_and_z_at_300_k_w_per_m_k": [1.46, 1.47, 1.43], "by_temperature_w_per_m_k": {"100 K": 0.517, "150 K": 0.851, "200 K": 1.11, "250 K": 1.31, "300 K": 1.45, "400 K": 1.64, "500 K": 1.75, "600 K": 1.81}, "notes_on_the_results": {"cautions": ["In this cell, halving or doubling the Gaussian changes the value at 100 K by 11%."]}}, "dielectric_response": {"method": "Perturbation theory in r²SCAN+rVV10 by our DFT code, on a shifted 2×2×2 mesh, with the ions' part from the harmonic modes at Γ. One soft mode can dominate that part in a cell.", "known_error": "These weren't themselves checked against measurements. In 356 oxide cells both constants were a median 2% above those of a method in VASP, whose static constant erred by about 25% against measured oxides. That one was 1.6 to 1.8 times too high for five of nine films with much La or Zr, and only 0.4 to 0.6 of the four highest measured constants, those of Nb₂O₅, SrTa₂O₆, LaLuO₃ and a bismuth borate.", "electronic_dielectric_constant": 2.9, "static_dielectric_constant": 8.67, "mean_born_charges_e": {"Al": 2.78, "Hf": 4.33, "O": -1.87}}, "run_times": ["r²SCAN+rVV10 relaxation, perturbation theory with a field and Allen–Feldman sums in our DFT code (101 atoms): 362 s on 16 vCPUs (AMD EPYC)."]}